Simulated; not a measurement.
{"material": "amorphous SiO₂/largely crystalline HfO₂ with an oxide layer of 75% Nb and 25% Te", "family": "dipole layers between amorphous silica and largely crystalline hafnia", "design": {"dopant": "Te", "codopant": "Nb", "share": 75}, "added_cations_1e14_per_cm2": {"Nb": 5.44, "Te": 1.81}, "method": "Learned potentials made this structure. NEP89 quenched the two films, and PET-MAD relaxed them, and then, with every mass set to 25 u, melted the middle of the stack at 5000 K, held it at 3200 K for 4.5 ps, cooled it to 1400 K in 9 ps and then to 100 K, and relaxed it. r²SCAN at 500 eV (PAW, Γ point, dipole correction) then relaxed it for up to 12 steps, towards 0.12 eV/Å. Atoms tagged 0 stayed where the potentials put them, and those tagged 2 moved as one body. The undoped stacks' and crystalline oxides' values were calculated beforehand in the DFT code, with the same PAW files. A threshold shift is the vacuum step of a blank, which is the same stack with a layer of HfO₂, less this stack's.", "check_against_measurements": "This method missed its check: for six elements, differences between mean shifts were 0.32 V off, where 0.25 was allowed and predicting no change gives 0.44. That supports a large change's direction, and not its size. The other quantities are unchecked. No measured shift was compared for Nb. No measured shift was compared for Te.", "limits": "There is no silicon channel, gate metal or fixed charge, and the layer was put at the interface by hand. The potentials have no explicit long-range electrostatics. PET-MAD's energies favour large dipoles more than r²SCAN's do, so it probably exaggerates differences between layers. The slab's free faces can set its gap. The melt's height is fixed by an assumed volume for each oxide, which the added thickness mostly repeats.", "note": "This is one small glass. Its step scatters from glass to glass by 0.6 to 1.2 V, depending on the layer, so only the mean of many is a prediction. A state's shares are as the DFT code divides it among the atoms, and another division would give other shares.", "zero_of_the_shifts": "The blank only adds HfO₂ to HfO₂, which should shift nothing, yet its vacuum step lies 0.26 ± 0.05 V from that of the stack with no layer, for an unknown cause. So the zero of these shifts is unsure by about that much, and those from the blank were mostly more negative than the measured ones.", "threshold_shift_of_all_cells_V": {"mean": -0.487, "standard_error": 0.064, "cells": 126, "mean_from_the_stack_with_no_layer": -0.21}, "r2SCAN": {"vacuum_step_hafnia_less_silica_eV": -0.571, "slab_gap_eV": 2.854, "highest_filled_state_shares": {"Si": 0.0, "O": 0.96, "Hf": 0.04, "Nb": 0.0, "Te": 0.0}, "lowest_empty_state_shares": {"Si": 0.01, "O": 0.31, "Hf": 0.04, "Nb": 0.57, "Te": 0.08}, "threshold_shift_V": -0.39, "largest_force_left_eV_per_angstrom": 0.104, "dopants": {"Nb": {"effective_coordination_number": 5.02, "oxygen_bond_angstrom": 1.935, "share_of_its_oxygens_on_Si": 0.34, "share_of_its_oxygens_on_Hf": 0.52}, "Te": {"effective_coordination_number": 3.0, "oxygen_bond_angstrom": 1.892, "share_of_its_oxygens_on_Si": 0.5, "share_of_its_oxygens_on_Hf": 0.17}}, "Si_O_Si_bridges": 40, "oxygens_on_one_Si": 16, "O_O_bonds": 0}, "structure_from_the_learned_potentials": {"cell_angstrom": [10.5, 10.5, 30.0], "elements": "Si O Si O O Si Si O Si O O O O Si O Si O O O O Si O Si O O Si Si Si O O O O Si O O Si O O O Si O O O Si O Si O O O O O O O Si Si O O O O O O O Si Si Si O Si O O Si O O Hf Hf Hf Hf Hf O O O Hf Hf O Hf Hf O O O O O O Hf O O O O O O Hf Hf O Hf O O O O O O Hf O O O Hf O Hf O Hf Hf O O O O O Hf O Hf O O O O O Hf Hf O Hf Hf O O O O O O O O O O O O O O O Nb O O Nb Te O O O O Nb Nb O Nb O O O Te Nb O O", "tags": "111100101001000000000101111000010101001010100010101100110001111111110011222122222111221121121212111112121112121222121121221212121221122121112122111111111111111111111111111", "positions_angstrom": [[7.029, 4.764, 9.194], [5.432, 0.617, 11.752], [10.399, 8.727, 11.604], [10.162, 6.816, 14.361], [0.617, 8.298, 5.858], [5.634, 7.336, 8.539], [7.268, 3.904, 13.451], [6.863, 6.361, 8.988], [1.202, 7.17, 13.964], [8.092, 10.269, 7.934], [0.619, 5.64, 5.994], [4.998, 7.971, 9.857], [3.835, 1.949, 5.368], [0.667, 4.243, 6.824], [4.625, 6.351, 7.713], [8.202, 0.136, 6.34], [4.425, 3.103, 7.609], [7.179, 9.641, 5.528], [0.771, 4.534, 8.422], [8.822, 2.155, 8.568], [4.677, 1.736, 8.448], [5.621, 4.286, 9.863], [8.435, 2.931, 7.202], [2.478, 8.525, 9.842], [8.607, 4.586, 12.792], [4.184, 3.735, 10.383], [3.973, 0.114, 12.252], [1.352, 7.004, 6.454], [7.817, 1.752, 6.217], [5.42, 7.312, 5.366], [9.778, 3.491, 6.502], [0.261, 4.792, 10.972], [3.579, 0.453, 6.011], [9.719, 2.543, 11.68], [2.006, 3.444, 6.391], [3.695, 7.962, 10.812], [9.753, 10.49, 5.86], [1.272, 7.04, 8.087], [3.62, 6.523, 11.555], [5.799, 8.831, 5.933], [3.915, 9.035, 11.99], [2.869, 7.014, 5.905], [2.655, 0.763, 11.572], [7.788, 0.97, 8.983], [6.238, 1.427, 8.772], [0.658, 9.84, 6.356], [8.25, 4.42, 10.211], [2.009, 0.063, 5.801], [6.723, 8.333, 13.978], [0.725, 9.852, 7.965], [7.815, 0.74, 10.597], [8.876, 8.442, 12.187], [3.978, 0.544, 7.589], [3.627, 3.347, 6.214], [9.363, 6.356, 15.687], [10.44, 8.29, 10.052], [5.976, 8.555, 7.526], [4.214, 4.76, 5.615], [7.401, 4.099, 7.725], [9.882, 5.039, 16.4], [3.592, 10.121, 20.248], [4.068, 2.185, 9.882], [9.318, 4.101, 11.398], [1.307, 4.147, 9.868], [6.944, 1.13, 11.93], [1.286, 2.535, 10.126], [1.126, 8.466, 8.94], [1.942, 0.007, 18.236], [4.566, 9.791, 5.45], [4.319, 6.324, 6.11], [0.047, 10.346, 11.656], [2.872, 4.563, 9.866], [6.926, 4.42, 23.102], [9.514, 2.667, 24.2], [4.263, 9.669, 24.193], [7.899, 2.548, 20.058], [9.516, 9.667, 24.198], [8.367, 0.92, 24.626], [5.517, 6.168, 22.617], [2.796, 6.169, 22.813], [1.68, 4.42, 23.104], [0.511, 4.017, 17.639], [0.138, 5.904, 18.916], [4.858, 4.246, 20.413], [9.513, 6.166, 24.2], [5.558, 4.423, 24.577], [6.943, 0.781, 20.927], [9.669, 3.498, 19.545], [0.307, 7.922, 24.566], [9.415, 1.227, 20.527], [6.834, 4.069, 20.841], [1.68, 7.92, 23.097], [1.866, 7.784, 20.998], [8.366, 4.42, 24.628], [3.921, 2.598, 20.149], [0.306, 4.415, 24.574], [10.103, 8.769, 19.791], [2.1, 7.966, 18.453], [1.663, 9.497, 19.996], [6.145, 9.696, 17.382], [1.822, 3.497, 16.232], [6.929, 7.915, 23.098], [7.362, 2.597, 18.153], [2.793, 2.672, 22.817], [4.095, 6.086, 19.947], [3.825, 0.438, 13.84], [5.005, 5.757, 16.434], [0.268, 2.662, 22.618], [5.546, 9.696, 20.402], [8.047, 6.166, 22.806], [5.289, 8.377, 18.895], [5.514, 2.678, 22.617], [6.93, 0.92, 23.099], [2.793, 9.671, 22.805], [8.589, 9.819, 20.605], [5.556, 0.921, 24.565], [5.644, 6.486, 18.3], [2.398, 9.129, 16.727], [8.367, 7.913, 24.626], [4.485, 6.933, 14.052], [8.042, 2.672, 22.812], [3.116, 7.924, 24.624], [1.586, 4.339, 20.885], [4.264, 2.671, 24.203], [7.092, 8.396, 21.015], [1.677, 0.92, 23.099], [7.399, 0.423, 16.229], [3.116, 0.918, 24.624], [9.411, 7.602, 16.751], [0.265, 9.671, 22.613], [5.557, 7.92, 24.569], [3.526, 1.262, 18.795], [2.068, 6.259, 19.694], [3.116, 4.423, 24.634], [4.265, 6.17, 24.202], [9.231, 7.262, 18.664], [5.516, 9.666, 22.61], [7.724, 9.588, 18.817], [0.998, 8.077, 12.599], [5.17, 4.422, 18.474], [0.272, 6.165, 22.62], [2.424, 5.072, 17.975], [0.307, 0.915, 24.572], [8.039, 9.667, 22.816], [1.982, 5.799, 13.555], [7.686, 0.351, 13.181], [3.801, 4.233, 14.812], [1.523, 2.54, 18.852], [6.882, 2.68, 12.416], [4.064, 3.845, 12.008], [7.521, 6.323, 18.786], [0.887, 1.519, 11.677], [4.049, 2.383, 17.121], [6.344, 7.792, 16.623], [8.029, 2.176, 16.468], [2.578, 1.564, 14.846], [6.089, 5.038, 13.63], [4.226, 9.726, 16.656], [5.43, 0.531, 18.751], [1.456, 0.923, 20.928], [6.065, 6.688, 15.026], [0.632, 2.641, 20.484], [7.857, 6.067, 15.189], [3.638, 4.153, 16.723], [9.78, 2.348, 16.827], [1.281, 2.022, 13.478], [1.905, 7.88, 15.221], [8.344, 9.221, 13.858], [3.788, 5.377, 13.163], [7.548, 3.203, 14.925], [1.595, 0.136, 15.528]]}, "structure_after_r2SCAN": {"cell_angstrom": [10.5, 10.5, 30.0], "elements": "Si O Si O O Si Si O Si O O O O Si O Si O O O O Si O Si O O Si Si Si O O O O Si O O Si O O O Si O O O Si O Si O O O O O O O Si Si O O O O O O O Si Si Si O Si O O Si O O Hf Hf Hf Hf Hf O O O Hf Hf O Hf Hf O O O O O O Hf O O O O O O Hf Hf O Hf O O O O O O Hf O O O Hf O Hf O Hf Hf O O O O O Hf O Hf O O O O O Hf Hf O Hf Hf O O O O O O O O O O O O O O O Nb O O Nb Te O O O O Nb Nb O Nb O O O Te Nb O O", "tags": "111100101001000000000101111000010101001010100010101100110001111111110011222122222111221121121212111112121112121222121121221212121221122121112122111111111111111111111111111", "positions_angstrom": [[7.048, 4.768, 9.192], [5.452, 0.617, 11.703], [10.386, 8.771, 11.545], [10.153, 6.881, 14.228], [0.617, 8.298, 5.858], [5.634, 7.336, 8.539], [7.254, 3.957, 13.363], [6.863, 6.361, 8.988], [1.203, 7.218, 13.862], [8.092, 10.269, 7.934], [0.619, 5.64, 5.994], [4.996, 7.999, 9.835], [3.835, 1.949, 5.368], [0.667, 4.243, 6.824], [4.625, 6.351, 7.713], [8.202, 0.136, 6.34], [4.425, 3.103, 7.609], [7.179, 9.641, 5.528], [0.771, 4.534, 8.422], [8.822, 2.155, 8.568], [4.677, 1.736, 8.448], [5.65, 4.278, 9.863], [8.435, 2.931, 7.202], [2.47, 8.555, 9.818], [8.613, 4.625, 12.733], [4.199, 3.743, 10.361], [3.991, 0.124, 12.207], [1.352, 7.004, 6.454], [7.817, 1.752, 6.217], [5.42, 7.312, 5.366], [9.778, 3.491, 6.502], [0.301, 4.813, 10.961], [3.579, 0.453, 6.011], [9.741, 2.566, 11.642], [2.006, 3.444, 6.391], [3.685, 7.983, 10.779], [9.753, 10.49, 5.86], [1.272, 7.04, 8.087], [3.6, 6.536, 11.485], [5.799, 8.831, 5.933], [3.922, 9.044, 11.96], [2.869, 7.014, 5.905], [2.675, 0.771, 11.522], [7.788, 0.97, 8.983], [6.238, 1.427, 8.772], [0.658, 9.84, 6.356], [8.293, 4.435, 10.169], [2.009, 0.063, 5.801], [6.752, 8.396, 13.874], [0.725, 9.852, 7.965], [7.832, 0.738, 10.585], [8.875, 8.531, 12.157], [3.978, 0.544, 7.589], [3.627, 3.347, 6.214], [9.369, 6.397, 15.551], [10.415, 8.286, 10.009], [5.976, 8.555, 7.526], [4.214, 4.76, 5.615], [7.401, 4.099, 7.725], [9.93, 5.079, 16.222], [3.636, 10.178, 20.097], [4.077, 2.19, 9.876], [9.35, 4.121, 11.367], [1.34, 4.169, 9.855], [6.949, 1.163, 11.896], [1.325, 2.558, 10.09], [1.118, 8.467, 8.926], [1.987, 0.094, 18.082], [4.566, 9.791, 5.45], [4.319, 6.324, 6.11], [0.063, 10.382, 11.564], [2.904, 4.578, 9.812], [6.963, 4.517, 22.934], [9.55, 2.763, 24.033], [4.3, 9.766, 24.025], [7.934, 2.651, 19.91], [9.552, 9.763, 24.03], [8.404, 1.017, 24.458], [5.554, 6.264, 22.45], [2.832, 6.266, 22.645], [1.716, 4.516, 22.937], [0.544, 4.097, 17.496], [0.16, 6.011, 18.755], [4.869, 4.322, 20.316], [9.55, 6.262, 24.032], [5.594, 4.519, 24.409], [6.993, 0.877, 20.75], [9.701, 3.589, 19.39], [0.344, 8.018, 24.399], [9.465, 1.327, 20.37], [6.858, 4.165, 20.68], [1.717, 8.017, 22.929], [1.886, 7.87, 20.842], [8.402, 4.516, 24.461], [3.969, 2.664, 20.025], [0.343, 4.512, 24.406], [10.144, 8.878, 19.623], [2.156, 8.039, 18.306], [1.704, 9.565, 19.823], [6.191, 9.758, 17.243], [1.881, 3.544, 16.125], [6.966, 8.011, 22.93], [7.39, 2.646, 18.008], [2.829, 2.768, 22.649], [4.123, 6.168, 19.824], [3.85, 0.465, 13.78], [5.018, 5.852, 16.338], [0.305, 2.758, 22.451], [5.594, 9.776, 20.243], [8.084, 6.262, 22.639], [5.346, 8.446, 18.756], [5.551, 2.774, 22.449], [6.967, 1.016, 22.931], [2.829, 9.767, 22.637], [8.642, 9.921, 20.455], [5.593, 1.018, 24.398], [5.68, 6.549, 18.191], [2.44, 9.208, 16.585], [8.403, 8.009, 24.458], [4.502, 6.988, 13.951], [8.079, 2.768, 22.644], [3.153, 8.02, 24.456], [1.638, 4.426, 20.715], [4.3, 2.768, 24.035], [7.152, 8.478, 20.853], [1.714, 1.016, 22.931], [7.468, 0.452, 16.083], [3.153, 1.015, 24.456], [9.414, 7.643, 16.613], [0.302, 9.767, 22.445], [5.594, 8.017, 24.402], [3.559, 1.33, 18.685], [2.092, 6.334, 19.565], [3.153, 4.52, 24.466], [4.302, 6.267, 24.035], [9.238, 7.357, 18.531], [5.552, 9.762, 22.442], [7.77, 9.654, 18.668], [1.018, 8.122, 12.5], [5.182, 4.487, 18.367], [0.309, 6.262, 22.452], [2.446, 5.157, 17.846], [0.343, 1.011, 24.405], [8.076, 9.764, 22.648], [1.985, 5.84, 13.495], [7.7, 0.42, 13.16], [3.831, 4.311, 14.743], [1.556, 2.62, 18.699], [6.874, 2.727, 12.324], [4.045, 3.848, 11.975], [7.557, 6.366, 18.639], [0.92, 1.547, 11.636], [4.087, 2.447, 17.019], [6.411, 7.854, 16.497], [8.073, 2.214, 16.336], [2.636, 1.643, 14.753], [6.079, 5.095, 13.503], [4.276, 9.74, 16.492], [5.466, 0.592, 18.592], [1.512, 1.006, 20.751], [6.087, 6.766, 14.92], [0.664, 2.712, 20.326], [7.861, 6.091, 15.066], [3.688, 4.226, 16.662], [9.817, 2.416, 16.695], [1.309, 2.092, 13.417], [1.898, 7.95, 15.103], [8.357, 9.297, 13.825], [3.794, 5.406, 13.107], [7.516, 3.254, 14.831], [1.631, 0.232, 15.41]]}, "run_times": ["melt and quench of 2 cells with the learned potential PET-MAD, 64 runs (171 atoms): 3,088 to 7,959 s each on 4 vCPUs (AMD EPYC, Intel Xeon).", "r²SCAN relaxation, 128 runs (171 atoms): 127 to 1,144 s each on 16 vCPUs (AMD EPYC, Intel Xeon).", "HSE06 single point, 4 runs (171 atoms): 452 to 833 s each on 16 vCPUs (AMD EPYC, Intel Xeon)."]}